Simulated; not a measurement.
{"formula": "MgNi2O4", "space_group": "I4_1/a", "property": "surface energy and band edges", "of": {"face": "(1 1 0)", "terminations": ["Mg, with O at 0.83 Å beneath it as cut", "O, with Ni2O2 at 0.20 Å beneath it as cut"]}, "method": {"name": "r²SCAN on a slab, with HSE06 for the band edges that are marked so", "program": "dft", "known_error": "Magnets with a gap are untested, and on ten faces of other crystals ionisation energies were on average 0.8 eV too low in r²SCAN and 0.4 eV off in HSE06, and up to 1.7 and 1.1 too low."}, "notes": ["The slab was started in the crystal's magnetic order, and no other was tried at the face.", "The moments are sizes, for each element's outermost atoms, however deep those lie. Each is within a sphere whose radius is about 0.4 of its atom's shortest bond, so a change in that bond at the face changes the value by that alone.", "The cut breaks 12.0 Ni–O (1.87 to 2.11 Å) and 6.0 Mg–O (1.96 Å) bonds per nm², for the two new faces together.", "The slab's two sides differ, so its energy and stress are their means, and any pair of numbers is in the order of the terminations.", "The slab's atoms weren't shaken in DFT, so any distortion that orders the orbitals at the face may have been missed. In our tests with a U on six faces whose ions have a choice of orbitals, shaking lowered two surface energies, by 12 and 23%.", "The slab is bare and stoichiometric. A learned potential (PET-OMat) chose its cut and starting positions, from which r²SCAN relaxed it, with its middle held. A reconstruction may have been missed.", "The remaining notes are on the crystal's structure and ground state.", "r²SCAN can choose the wrong magnetic order, or give one to a crystal that really has none."], "caution": "Some of these results are doubtful; see the notes after them.", "values": {"mean_surface_energy_J_per_m2": 1.18, "ionisation_energy_eV": [4.3, 6.16], "electron_affinity_eV": [4.05, 5.92], "ionisation_energy_hse06_eV": [5.45, 7.4], "electron_affinity_hse06_eV": [3.46, 5.41], "mean_tensile_surface_stress_averaged_over_directions_N_per_m": 1.6, "outer_atoms_move_out_from_slab_middle_A": [{"Mg": -0.67}, {"O": -0.15}], "moment_within_spheres_of_topmost_atoms_μB": [{"Ni": {"least": 0.8, "greatest": 1.59}}, {"Ni": 0.82}], "their_moment_within_spheres_in_the_crystal_μB": [{"Ni": 0.84}, {"Ni": 0.84}]}, "structure": {"origin_choice": 2, "cell": {"a": 5.855, "c": 8.057}, "sites": [["Mg", "4a", 0, 0.25, 0.125], ["Ni", "8d", 0, 0, 0.5], ["O", "16f", 0.0269, 0.0217, 0.7334]], "relaxed_in": "r²SCAN", "starting_structure": "a calculated one from the Materials Project", "slab": {"atoms": 70, "thickness_A": 20.7, "surface_cell": {"a": 5.78, "b": 5.78, "gamma": 91.6}}}, "ground_state": {"method": "r²SCAN", "program": "dft", "energy_above_hull_meV_per_atom": 22, "magnetic_order": "ferromagnetic"}, "notes_on_the_results": {"notes": ["Relaxing moves Mg atoms by up to 1.2 Å, so the values are of a face that has rearranged, and may no longer end as it was cut.", "In r²SCAN+U (U = 2.4 eV on Ni) the crystal has a gap of 0.37 eV. Here it's relaxed and cut without the U, which our slabs keep only for closed shells, or for magnets with a clear gap. The slab's d or f electrons may still have settled in other orbitals than the crystal's, which isn't checked directly.", "Another cut of this face gives 1.24 J/m², as the mean of its two sides.", "Another cut of this face gives 1.22 J/m².", "The remaining notes are on the crystal's structure and ground state.", "The crystal lies 22 meV per atom above another structure of this formula, one from our own calculations in space group Imma.", "The gap depends on the magnetic order: on the k-points of the final runs in r²SCAN, an order with opposed spins at +2.3 meV per Ni has a gap about 0.4 eV wider than the given order's.", "Without a U, the gap in r²SCAN of a compound with moments on an open d shell can be several times too narrow."]}, "run_times": {"this_property": ["The learned potential PET-OMat, first guess at the structure, which DFT may not use (14 atoms): 12 s on 4 vCPUs (Intel Xeon).", "The learned potential PET-OMat, screening and relaxations of candidate slabs, 4 runs: from 3.0 min (at most 96 atoms, 1 face) to 7.3 min (at most 96 atoms, 12 faces) on 16 vCPUs (AMD EPYC), summing to 19 min.", "r²SCAN single point, 33 runs (spin-polarised): from 24 s (42 atoms, 9 k-points, cell with vacuum) to 15 min (70 atoms, 100 k-points, cell with vacuum) on 16 vCPUs, summing to 2.1 h.", "r²SCAN single point, 2 runs (14 atoms, spin-polarised): 33 s (200 k-points) and 51 s (225 k-points) on 4 vCPUs (AMD EPYC).", "r²SCAN single point (140 atoms, 50 k-points, spin-polarised, cell with vacuum): 16 min on 32 vCPUs (Intel Xeon).", "r²SCAN relaxation in a fixed cell, 13 runs (spin-polarised, cell with vacuum): from 1.8 min (42 atoms, 16 k-points, 8 steps) to 23 min (140 atoms, 9 k-points, 14 steps) on 16 vCPUs (AMD EPYC), summing to 85 min.", "r²SCAN single point with band energies, 5 runs (spin-polarised, cell with vacuum): from 4.6 min (70 atoms, 25 k-points, bands at 38 k-points) to 15 min (140 atoms, 15 k-points, bands at 22 k-points) on 16 vCPUs (AMD EPYC), summing to 46 min.", "r²SCAN single point with band energies, 2 runs (14 atoms, bands at 1 k-point, spin-polarised): 11 s (4×4×4 k-mesh) and 13 s (5×5×5 k-mesh) on 4 vCPUs (AMD EPYC).", "HSE06 single point with band energies (14 atoms, 4×4×4 k-mesh, bands at 3 k-points, spin-polarised): 50 s on 16 vCPUs (AMD EPYC).", "HSE06 single point, 2 runs (42 atoms, spin-polarised, cell with vacuum): 32 min (9 k-points) and 2.1 h (16 k-points) on 16 vCPUs (AMD EPYC).", "HSE06 single point, 4 runs (84 atoms, spin-polarised, cell with vacuum): from 89 min (4 k-points) to 2.0 h (6 k-points) on 32 vCPUs (AMD EPYC), summing to 6.8 h.", "Together these used 343 vCPU-hours.", "These runs were for 6 cuts of its faces together."]}}